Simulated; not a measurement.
{"formula": "ScZrS", "space_group": "P4/nmm", "property": "optical response and colour of a metal", "method": {"name": "r²SCAN", "program": "dft", "known_error": "In our tests on 21 metals, its reflectance near 633 nm missed the measured one by 4 percentage points in the median, but by 19 to 28 in copper, TiN and AuAl₂, and in an earlier test by 38 in VN."}, "notes": ["The spectrum is that of independent particles, without local fields or spin–orbit coupling. The free electrons' damping isn't calculated, but taken as 0.1 eV. The transitions between bands are smeared by 0.1 eV, and their lifetimes, which would smooth peaks and dips, are left out.", "A reflectance is a flat surface's at normal incidence, and the colour is that of its mirror reflection in daylight. They and ε are means over polarisations. The film is free-standing and has that mean ε, and the sunlight is AM1.5G. The sphere is far smaller than the wavelength, and a value for a range is a mean over photon energy.", "These are the figures of the magnetic order that is given, and can change much with that order. The plasma energy and colour can be far off if the moments are false.", "The lowest plasmon is taken as the first energy at which ε₁ rises through zero with an ε₂ under 2, or under 5 if that zero is sharp. The strongest peak of energy loss can lie far higher. Over 8 eV ε₁ often grazes zero, so the plasmon can be many eV wide, and another zero could have counted. Its energy hasn't been tested against measurement."], "caution": "The crystal's structure or ground state is in some doubt; see the notes after the results.", "structure": {"origin_choice": 2, "cell": {"a": 3.725, "c": 8.674}, "sites": [["Sc", "2c", 0.25, 0.25, 0.1756], ["Zr", "2c", 0.25, 0.25, 0.5702], ["S", "2c", 0.25, 0.25, 0.8701]], "relaxed_in": "r²SCAN", "starting_structure": "a calculated one from the Alexandria database"}, "values": {"unscreened_plasma_energy_of_free_electrons_eV": 3.69, "least_unscreened_plasma_energy_over_polarisations_eV": 3.52, "polarisation_of_plasmon_and_onset": "none, as they are those of the mean ε", "lowest_plasmon_eV": 18.01, "interband_onset_eV": null, "reflectance_percent": {"450 nm": 40, "550 nm": 41, "633 nm": 41, "650 nm": 41}, "permittivity_at_633_nm": {"ε1": 1.4, "ε2": 11}, "interband_ε2": {"0.5 eV": 39, "0.75 eV": 42, "1 eV": 25, "1.25 eV": 17, "1.5 eV": 14, "2 eV": 11, "3 eV": 7.3, "5 eV": 7.6}, "colour_CIELAB": {"L*": 70, "a*": 2, "b*": 1, "C*": 2}, "sunlight_absorbed_by_an_opaque_piece_percent": 49, "daylight_through_a_10_nm_film_percent": 40, "width_of_hyperbolic_range_eV": 0.0, "absorption_of_a_small_sphere_in_water_um2_per_um3": {"400 to 700 nm": 22, "700 to 1350 nm": 8.9}, "mean_interband_ε2_from_800_to_2500_nm": 27}, "ground_state": {"method": "r²SCAN", "program": "dft", "energy_above_hull_meV_per_atom": 83, "magnetic_order": "ferromagnetic"}, "notes_on_the_results": {"notes": ["The free electrons' plasma energy is 3.69 eV (3.8 across c and 3.5 along c). The mean ε₁ first rises through zero at 1.83 eV, but with an ε₂ of 10 that is too damped to count as a plasmon. The lowest zero that is sharp, or has little loss, is the plasmon at 18.01 eV.", "Up to 8 eV, the mean ε₂ of the transitions between bands has local peaks of 9.8 at 3.6 eV and 8.2 at 4.8 eV. It is already over 1 at 0.3 eV, the lowest energy that is looked at, so no onset is given. A clear window, in which it stays under 1 just above the plasmon, is looked for only where the plasmon lies under 5 eV.", "Between 0.5 and 5 eV, a small sphere of it in water absorbs with its most prominent peak at 4.08 eV, where its cross-section for each volume is 50 μm² per μm³ and ε is −1.0 + 6.5i for the polarisation that absorbs most. The sphere's plasmon needs ε₁ near −3.5 and a small ε₂.", "From 6.58 eV to 7.68 eV, ε₁ is negative for one polarisation and positive for another, and that is the widest of several such stretches. But to count as hyperbolic it has to be larger in size than ε₂ in both, and no such range is 0.05 eV wide. Within that stretch it comes nearest at 7.41 eV, where ε is −1.8 + 4.7i across c and 2.7 + 6.7i along c.", "The remaining notes are on the crystal's structure and ground state.", "DFT often gives a metal weak moments that the real one lacks, so this one's may not be real."]}, "run_times": {"this_property": ["r²SCAN single point with independent-particle optics (6 atoms, 726 k-points, 363-point k-mesh for the optics, 86 bands, k·p interpolation between the k-points, spin-polarised): 57 s on 4 vCPUs (Intel Xeon)."]}}